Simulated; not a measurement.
{"formula": "Sc5IrZn4", "space_group": "P4/mmm", "property": "optical response and colour of a metal", "method": {"name": "r²SCAN", "program": "dft", "known_error": "In our tests on 21 metals, its reflectance near 633 nm missed the measured one by 4 percentage points in the median, but by 19 to 28 in copper, TiN and AuAl₂, and in an earlier test by 38 in VN."}, "notes": ["The spectrum is that of independent particles, without local fields or spin–orbit coupling. The free electrons' damping isn't calculated, but taken as 0.1 eV. The transitions between bands are smeared by 0.1 eV, and their lifetimes, which would smooth peaks and dips, are left out.", "A reflectance is a flat surface's at normal incidence, and the colour is that of its mirror reflection in daylight. They and ε are means over polarisations. The film is free-standing and has that mean ε, and the sunlight is AM1.5G. The sphere is far smaller than the wavelength, and a value for a range is a mean over photon energy.", "The lowest plasmon is taken as the first energy at which ε₁ rises through zero with an ε₂ under 2, or under 5 if that zero is sharp. The strongest peak of energy loss can lie far higher. Over 8 eV ε₁ often grazes zero, so the plasmon can be many eV wide, and another zero could have counted. Its energy hasn't been tested against measurement."], "values": {"unscreened_plasma_energy_of_free_electrons_eV": 4.53, "least_unscreened_plasma_energy_over_polarisations_eV": 4.01, "polarisation_of_plasmon_and_onset": "across c", "lowest_plasmon_eV": 13.33, "interband_onset_eV": null, "reflectance_percent": {"450 nm": 43, "550 nm": 46, "633 nm": 50, "650 nm": 52}, "permittivity_at_633_nm": {"ε1": -0.86, "ε2": 15}, "interband_ε2": {"0.5 eV": 15, "0.75 eV": 7.2, "1 eV": 7.7, "1.25 eV": 13, "1.5 eV": 20, "2 eV": 15, "3 eV": 9.9, "5 eV": 10}, "plasmonic_quality_−ε1/ε2_at_633_nm": 0.06, "colour_CIELAB": {"L*": 74, "a*": 1, "b*": 4, "C*": 4}, "sunlight_absorbed_by_an_opaque_piece_percent": 47, "daylight_through_a_10_nm_film_percent": 32, "width_of_hyperbolic_range_eV": 0.0, "absorption_of_a_small_sphere_in_water_um2_per_um3": {"400 to 700 nm": 19, "700 to 1350 nm": 8.0}, "mean_interband_ε2_from_800_to_2500_nm": 11}, "structure": {"cell": {"a": 3.292, "c": 16.649}, "sites": [["Sc", "1a", 0, 0, 0], ["Sc", "2g", 0, 0, 0.2028], ["Sc", "2g", 0, 0, 0.4061], ["Ir", "1d", 0.5, 0.5, 0.5], ["Zn", "2h", 0.5, 0.5, 0.1012], ["Zn", "2h", 0.5, 0.5, 0.303]], "relaxed_in": "r²SCAN", "starting_structure": "a calculated one from the Alexandria database"}, "ground_state": {"method": "r²SCAN", "program": "dft", "energy_above_hull_meV_per_atom": 19, "magnetic_order": "none"}, "notes_on_the_results": {"notes": ["The free electrons' plasma energy is 4.53 eV (4.8 across c and 4.0 along c). The plasmon is given for light polarised across c, where the crystal conducts best. That polarisation's ε₁ first rises through zero at 1.18 eV, but with an ε₂ of 12 that is too damped to count as a plasmon. The lowest zero that is sharp, or has little loss, is the plasmon at 13.33 eV.", "Up to 8 eV, the mean ε₂ of the transitions between bands has local peaks of 21 at 1.6 eV and 12 at 4.7 eV. For light polarised across c, the ε₂ of the transitions between bands is already over 1 at 0.3 eV, the lowest energy that is looked at, so no onset is given. A clear window, in which it stays under 1 just above the plasmon, is looked for only where the plasmon lies under 5 eV.", "At 633 nm, depending on the polarisation, it reflects 49% across c and 54% along c, a contrast of 5 points.", "Between 0.5 and 5 eV, a small sphere of it in water absorbs with its most prominent peak at 1.03 eV, where its cross-section for each volume is 11 μm² per μm³ and ε is −1.8 + 7.3i for the polarisation that absorbs most. By 5 eV that cross-section has risen further, to 52. The sphere's plasmon needs ε₁ near −3.5 and a small ε₂.", "From 2.02 eV to 2.40 eV, ε₁ is negative for one polarisation and positive for another, and that is the widest of several such stretches. But to count as hyperbolic it has to be larger in size than ε₂ in both, and no such range is 0.05 eV wide. Within that stretch it comes nearest at 2.16 eV, where ε is 1.5 + 13i across c and −1.7 + 15i along c."]}, "run_times": {"this_property": ["r²SCAN single point with independent-particle optics (10 atoms, 507 k-points, 146 bands, k·p interpolation between the k-points): 2.6 min on 4 vCPUs (AMD EPYC)."]}}